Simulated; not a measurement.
{"formula": "ScHfAu2Ga2", "space_group": "P-6m2", "property": "surface energy and work function", "of": {"face": "(1 0 -1 0)", "terminations": ["2 Ga, with ScHf at 1.26 Å beneath it as cut", "2 Au, with ScHf at 1.26 Å beneath it as cut"]}, "method": {"name": "r²SCAN on a slab", "program": "dft", "known_error": "In our r²SCAN tests, work functions were 0.2 eV too low on average and up to 0.7 (37 faces of 16 crystals), and five elements' mean surface energies within 21% of measurement; compounds' are untested."}, "notes": ["The surface stress is rough: in our test on one face of a metal, it went from 0.8 to 1.9 N/m with the mesh and the thickness.", "The slab's two sides differ, so its energy and stress are their means, and any pair of numbers is in the order of the terminations.", "The slab is bare and stoichiometric. A learned potential (PET-OMat) chose its cut and starting positions, from which r²SCAN relaxed it, with its middle held. A reconstruction may have been missed, and no other thickness was tried.", "The values leave out spin–orbit coupling."], "structure": {"cell": {"a": 4.371, "c": 6.578}, "sites": [["Sc", "1a", 0, 0, 0], ["Hf", "1b", 0, 0, 0.5], ["Au", "2h", "1/3", "2/3", 0.2296], ["Ga", "2i", "2/3", "1/3", 0.2891]], "relaxed_in": "r²SCAN", "starting_structure": "a calculated one from the Open Quantum Materials Database", "slab": {"atoms": 24, "thickness_A": 15.1, "surface_cell": {"a": 4.37, "b": 6.58, "gamma": 90.0}}}, "values": {"mean_surface_energy_J_per_m2": 1.89, "work_function_eV": [4.87, 5.0], "mean_tensile_surface_stress_averaged_over_directions_N_per_m": 3.1, "outer_atoms_move_out_from_slab_middle_A": [{"Ga": 0.03}, {"Au": -0.02}]}, "ground_state": {"method": "r²SCAN", "program": "dft", "energy_above_hull_meV_per_atom": 20, "magnetic_order": "none"}, "notes_on_the_results": {"notes": ["The cut breaks 13.9 Au–Ga (2.55 Å), 7.0 Hf–Au (3.09 Å), 7.0 Hf–Ga (2.88 Å), 7.0 Sc–Au (2.94 Å) and 7.0 Sc–Ga (3.16 Å) bonds per nm², for the two new faces together.", "Another cut of this face gives 1.75 J/m², as the mean of its two sides."]}, "run_times": {"this_property": ["The learned potential PET-OMat, first guess at the structure, which DFT may not use (6 atoms): 8 s on 4 vCPUs (AMD EPYC).", "The learned potential PET-OMat, screening and relaxations of candidate slabs, 3 runs (at most 112 atoms): from 53 s (1 face) to 4.2 min (12 faces) on 16 vCPUs (AMD EPYC), summing to 5.9 min.", "r²SCAN relaxation in a fixed cell, 5 runs (cell with vacuum): from 15 s (12 atoms, 81 k-points, 4 steps) to 87 s (48 atoms, 30 k-points, 8 steps) on 16 vCPUs, summing to 4.5 min.", "r²SCAN single point, 4 runs: from 66 s (12 atoms, 169 k-points, cell with vacuum) to 4.8 min (6 atoms, 2,106 k-points) on 4 vCPUs (Intel Xeon), summing to 9.9 min.", "r²SCAN single point, 6 runs: from 41 s (12 atoms, 1,040 k-points) to 3.6 min (30 atoms, 78 k-points, cell with vacuum) on 16 vCPUs, summing to 9.0 min.", "Together these used 5.8 vCPU-hours.", "These runs were for 5 cuts of its faces together."]}}